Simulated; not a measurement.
{"formula": "MnCr2Se4", "space_group": "C2/m", "property": "relaxed structure and formation energy", "method": {"name": "r²SCAN", "program": "dft", "known_error": "On compounds other than oxides and halides in our tests, it missed measured formation enthalpies by 0.06 eV per atom and volumes by 1.6% on average. Its competing phases and elements may have used any of our builds. Put on one zero, their energies agreed within 0.13 meV per atom in nine of ten, but about one magnetic run in fifty ended in another state."}, "notes": ["A learned potential took the relaxation's first steps, and DFT finished it. No distortion of lower symmetry was looked for, except any that an order of spins or orbitals brings, so the crystal may be unstable against one.", "The hull is built from a list of measured and predicted phases of these elements, in the same method. Most of those were relaxed by a learned potential and then loosely by DFT, which in a few left the potential's cell as it was.", "In our tests the cohesive energies of 22 transition metals missed by 0.4 eV per atom on average, and a compound carries its elements' errors in proportion.", "A label such as Se1 counts that element's sites, in the structure's order.", "A real form can lie above another if it is made at high pressure or temperature. DFT can also misrank two forms, as r²SCAN puts rutile above anatase, and hcp Co above bcc.", "Its gap is called direct or indirect in the zone of the magnetic cell, which is twice as large as the crystal's primitive cell and folds its bands.", "r²SCAN can choose the wrong magnetic order, or give one to a crystal that really has none."], "caution": "Some of these results are doubtful; see the notes after them.", "structure": {"cell": {"a": 13.728, "b": 3.69, "c": 6.399, "beta": 117.77}, "sites": [["Mn", "2a", 0, 0, 0], ["Cr", "4i", 0.2565, 0, 0.2681], ["Se", "4i", 0.132, 0, 0.461], ["Se", "4i", 0.3635, 0, 0.0272]], "relaxed_in": "r²SCAN", "before_relaxation": {"source": "a calculated one from the Materials Project", "space_group": "C2/m", "cell": {"a": 13.758, "b": 3.705, "c": 6.414, "beta": 117.71}, "sites": [["Mn", "2a", 0, 0, 0], ["Cr", "4i", 0.2583, 0, 0.2705], ["Se", "4i", 0.131, 0, 0.4582], ["Se", "4i", 0.3632, 0, 0.0248]]}}, "values": {"formation_energy_eV_per_atom": -0.873, "energy_above_hull_meV_per_atom": 27, "cohesive_energy_eV_per_atom": 3.77, "band_gap_eV": 0.78, "gap_is_direct": false, "least_direct_gap_eV": 0.95, "density_g_per_cm3": 5.5, "volume_Å3_per_atom": 20.49, "magnetic_order": "antiferromagnetic", "kind_of_order_is_decided_in_this_method": true, "net_moment_μB_per_formula_unit": 0.0, "dimensions_of_bonding": 3, "is_polar": false, "nearest_neighbours_Å": {"Cr–Se": 2.51, "Mn–Se": 2.65}, "neighbours": {"Mn": "6 Se (2 at 2.65 and 4 at 2.69 Å) [MnSe₆ octahedron, angles 86 to 94°]", "Cr": "6 Se at 2.51 to 2.61 Å [CrSe₆ octahedron, angles 85 to 95°]", "Se1": "3 Cr (2 at 2.51 and 1 at 2.53 Å) and 1 Mn at 2.65 Å", "Se2": "3 Cr (1 at 2.58 and 2 at 2.61 Å) and 2 Mn at 2.69 Å"}, "shortest_distances_of_other_pairs_Å": {"Mn–Cr": 3.12, "Cr–Cr": 3.57, "Mn–Mn": 3.69}, "lowest_mixture_of_other_formulas": [{"formula": "Cr2Se3", "space_group": "R-3", "share_of_atoms": 0.714, "formation_energy_eV_per_atom": -0.834, "structure_is_from": "the Materials Project"}, {"formula": "MnSe", "space_group": "F-43m", "share_of_atoms": 0.286, "formation_energy_eV_per_atom": -0.94, "structure_is_from": "the Materials Project"}], "energy_above_that_mixture_meV_per_atom": -9}, "notes_on_the_results": {"notes": ["Through its 6 Se, Mn shares faces with 2 Cr, edges with 2 Mn, and corners with 12 Cr. Through its 6 Se, Cr shares a face with 1 Mn, edges with 6 Cr, and corners with 6 Mn.", "The formation energy is relative to antiferromagnetic δ-Mn (lower in r²SCAN than its usual form), antiferromagnetic bcc Cr and trigonal Se.", "The crystal lies 27 meV per atom above another structure of this formula, one built by analogy with a form of MnCr₂S₄, in space group Fd-3m. That structure has a formation energy of −0.900 eV per atom and 21.7 Å³ per atom, and is listed with 14 atoms in its primitive cell. On its own mesh of k-points, that structure's gap is 0.6 eV in r²SCAN (a full calculation may find another magnetic order, and a gap that differs by about 1 eV).", "The MnSe in the mixture lies 40 meV per atom below its usual form, which is in space group Fm-3m (COD 1541251).", "The relaxed crystal is itself among the listed phases, one from the Materials Project, and the Materials Project or the COD lists a sample in its space group.", "A non-collinear magnetic order, of which none was calculated, is likely to be lower.", "In its magnetic order, a distortion shifts atoms by up to 0.03 Å, which is averaged out in the structure that is given. Before that averaging, half of Cr has 6 Se at 2.50 to 2.61 Å and half has 6 Se at 2.51 to 2.60 Å.", "Without a U, the gap in r²SCAN of a compound with moments on an open d shell can be several times too narrow."]}, "run_times": {"relaxation_and_ground_state": ["r²SCAN single point, 13 runs (spin-polarised): from 6 s (7 atoms, 72 k-points) to 15 s (7 atoms, 240 k-points) on 4 vCPUs (AMD EPYC), summing to 2.6 min.", "r²SCAN single point, 7 runs (spin-polarised): from 8 s (14 atoms, 64 k-points, light settings) to 25 s (14 atoms, 180 k-points) on 16 vCPUs (AMD EPYC), summing to 84 s.", "r²SCAN relaxation, 4 runs (spin-polarised, 6 steps): from 10 s (7 atoms, 135 k-points) to 28 s (14 atoms, 72 k-points) on 16 vCPUs (AMD EPYC), summing to 75 s.", "r²SCAN single point with band energies, 2 runs (14 atoms, 180 k-points, spin-polarised): 29 s (bands at 30 k-points) and 59 s (bands at 152 k-points) on 16 vCPUs (AMD EPYC).", "Together these used 76 vCPU-minutes."]}}